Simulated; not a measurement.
{"formula": "Y4InS2", "space_group": "Cmcm", "property": "Bader charges", "method": {"name": "r²SCAN+rVV10, with Bader's analysis of an all-electron density by linearised augmented plane waves (LAPW), on the structure that was relaxed by PAW", "program": "The DFT code, after a first analysis in the DFT code", "known_error": "LAPW is used since a first analysis by PAW showed a very flat density between the atoms. There a small change of the density can create, remove or multiply the electrons outside the atoms, and the DFT code warns that even a small error or strain can change an atom's charge by over 1 e. We give no figure for LAPW's own error, and these values are for one functional, one volume and one k-mesh, and for its default basis. A larger basis can still change or remove a faint maximum."}, "notes": ["Sites are numbered by element in the order of the structure's list, and are given only where an element's atoms differ by 0.05 e or more.", "A Bader charge is not an oxidation state: in a salt it's usually smaller, and in an alloy it also counts how the atoms share the space.", "Our own script averages the atoms' charges, and gives any maximum of the density on a bond between two like atoms of a non-metal or metalloid to those atoms.", "Electrons between the atoms, as in an electride, count as an atom's unless the density has a maximum there."], "structure": {"cell": {"a": 3.939, "b": 13.114, "c": 13.488}, "sites": [["Y", "4a", 0, 0, 0], ["Y", "4c", 0, 0.4269, 0.25], ["Y", "8f", 0, 0.2663, 0.6158], ["In", "4c", 0, 0.1076, 0.25], ["S", "8f", 0, 0.3661, 0.0582]], "relaxed_in": "r²SCAN+rVV10", "starting_structure": "a calculated one from the Alexandria database"}, "values": {"mean_charges_e": {"Y": 1.48, "In": -2.15, "S": -1.79}, "charges_of_unlike_sites_e": {"Y1": 1.64, "Y2": 1.36, "Y3": 1.46}, "mean_basin_volumes_Å3": {"Y": 18.5, "In": 43.8, "S": 27.3}, "electrons_outside_the_atoms_per_formula_unit": 0.18}, "ground_state": {"method": "r²SCAN+rVV10", "program": "dft", "energy_above_hull_meV_per_atom": 6, "magnetic_order": "none"}, "notes_on_the_results": {"notes": ["The density has maxima away from the nuclei, whose 0.18 electrons per formula unit belong to no atom.", "Those maxima are faint: on the way to a nearby nucleus the density falls by at most 0.18%. The charges of a formula unit's atoms add up to the electrons outside the atoms, and so depend on them too.", "No other run in this record confirms LAPW's figures.", "The LAPW run was spin-polarised, and its cell of 14 atoms ended with an absolute magnetisation of 0.08 μB, for the first analysis's 0.05. So small a magnetisation isn't counted as magnetic order. Its warning lost_moment compares with the moments that it began with."]}, "run_times": {"this_property": ["r²SCAN+rVV10 single point with Bader charges (14 atoms, 324 k-points, spin-polarised): 81 s on 16 vCPUs (AMD EPYC).", "r²SCAN+rVV10 all-electron LAPW single point with Bader charges (14 atoms, 324 k-points, spin-polarised): 29 min on 4 vCPUs (Intel Xeon).", "Together these used 2.3 vCPU-hours."]}}